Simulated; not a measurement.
{"formula": "C10H24ClGaN2O2", "space_group": "P-1", "property": "orbital make-up of the electronic states", "method": {"name": "r²SCAN+rVV10, with Löwdin's projections of the states", "program": "our DFT code", "known_error": "In our tests on 61 crystals, our DFT code and VASP agreed within 0.05 eV on a centre and 1 point on a share nine times in ten, but another choice of orbitals often changes a share by 10 to 60% of itself, and typically moves a centre by 0.1 eV, or by 0.3 for an early metal's d and 0.7 for a metal's p."}, "notes": ["Our DFT code projects the states on free atoms' orbitals, made orthogonal by Löwdin's method, and our own script averages over energy, so counts and shares are approximate.", "A shell's centre is the mean energy of the middle 80% of its filled states, over all its element's atoms, and its marks are the means around their 10% and 90% points. Its count includes its share of the bonds, so a formally empty shell has one too.", "What a shell has below the lowest energy that is counted, as in the 2s bands of N, O and F, is left out, so its count can be short.", "Energies are from the valence-band top, and states are counted down to −12 eV, or −17 for Ga 4s. A shell may have gaps between its marks, so its centre is a mean and needn't be a level. Weight in a distant band can pull a mark far out, and the centre too.", "The shares of the highest filled and the lowest empty state are means over any states that are degenerate with them. Those within 0.3 eV can differ, since a flatter band nearby can outweigh that state.", "The rest of the states lies in shells that aren't named, such as most elements' outer s, or in no orbital, as between the atoms.", "The remaining notes are on the crystal's structure and ground state.", "In a crystal of molecules, the gap in r²SCAN+rVV10 was typically 35 to 45% narrower than by G₀W₀ in our tests."], "structure": {"cell": {"a": 7.64, "b": 7.854, "c": 11.77, "alpha": 99.13, "beta": 92.01, "gamma": 103.05}, "sites": [["N", "2i", 0.2151, 0.2237, 0.217], ["N", "2i", 0.2627, 0.1384, 0.7131], ["H", "2i", -0.0144, 0.7867, 0.9931], ["H", "2i", 0.0554, 0.4039, 0.2568], ["H", "2i", 0.1188, 0.5209, 0.9404], ["H", "2i", 0.1275, 0.621, 0.4513], ["H", "2i", 0.1461, 0.2033, 0.564], ["H", "2i", 0.181, 0.9475, 0.4848], ["H", "2i", 0.1998, 0.4531, 0.1455], ["H", "2i", 0.1895, 0.3717, 0.6878], ["H", "2i", 0.2305, 0.0876, 0.0482], ["H", "2i", 0.2416, 0.6297, 0.5868], ["H", "2i", 0.2461, 0.6343, 0.8401], ["H", "2i", 0.2601, 0.3625, 0.3869], ["H", "2i", 0.283, 0.7214, 0.9902], ["H", "2i", 0.3219, 0.3297, 0.8636], ["H", "2i", 0.3606, 0.7198, 0.4743], ["H", "2i", 0.3714, 0.3239, 0.6073], ["H", "2i", 0.3608, 0.9132, 0.713], ["H", "2i", 0.3977, 0.0753, 0.1526], ["H", "2i", 0.3947, 0.2079, 0.3512], ["H", "2i", 0.4116, 0.2762, 0.0977], ["H", "2i", 0.3973, 0.1335, 0.8703], ["H", "2i", 0.4454, 0.4129, 0.2989], ["H", "2i", 0.4581, 0.0457, 0.6112], ["H", "2i", 0.515, 0.2936, 0.7906], ["Ga", "2i", 0.0089, 0.9777, 0.7501], ["C", "2i", 0.0412, 0.7596, 0.9088], ["C", "2i", 0.1118, 0.3456, 0.1801], ["C", "2i", 0.1873, 0.8781, 0.5586], ["C", "2i", 0.1808, 0.6519, 0.921], ["C", "2i", 0.2328, 0.7016, 0.5152], ["C", "2i", 0.2408, 0.2666, 0.6382], ["C", "2i", 0.3195, 0.1617, 0.1228], ["C", "2i", 0.3364, 0.308, 0.3199], ["C", "2i", 0.3323, 0.993, 0.6495], ["C", "2i", 0.3825, 0.2297, 0.8157], ["O", "2i", 0.0187, 0.8481, 0.6059], ["O", "2i", 0.1229, 0.9218, 0.8754], ["Cl", "2i", 0.138, 0.8065, 0.2322]], "relaxed_in": "r²SCAN+rVV10", "starting_structure": "a measured one from the Crystallography Open Database"}, "values": {"filled_shells": {"N 2p": {"electrons_per_atom": 3.1, "centre_eV": -4.6, "lower_mark_eV": -7.6, "upper_mark_eV": -0.9}, "H 1s": {"electrons_per_atom": 0.7, "centre_eV": -4.98, "lower_mark_eV": -9.1, "upper_mark_eV": -2.4}, "Ga 4s": {"electrons_per_atom": 0.7, "centre_eV": -6.4, "lower_mark_eV": -13.0, "upper_mark_eV": -2.8}, "Ga 4p": {"electrons_per_atom": 0.9, "centre_eV": -3.43, "lower_mark_eV": -7.7, "upper_mark_eV": -1.3}, "C 2p": {"electrons_per_atom": 3.0, "centre_eV": -4.97, "lower_mark_eV": -7.9, "upper_mark_eV": -2.7}, "O 2p": {"electrons_per_atom": 4.8, "centre_eV": -2.33, "lower_mark_eV": -6.8, "upper_mark_eV": -0.2}, "Cl 3p": {"electrons_per_atom": 5.5, "centre_eV": -2.07, "lower_mark_eV": -3.8, "upper_mark_eV": -1.2}}, "shares_within_0.3_eV_of_the_valence_band_top_percent": {"O 2p": 70, "C 2p": 12, "H 1s": 11, "N 2p": 2, "Cl 3p": 2, "the rest": 3}, "shares_within_0.3_eV_of_the_conduction_band_bottom_percent": {"H 1s": 23, "Ga 4s": 18, "C 2p": 11, "Cl 3p": 4, "Ga 4p": 3, "O 2p": 3, "N 2p": 3, "the rest": 34}, "shares_of_the_highest_filled_state_percent": {"O 2p": 71, "C 2p": 13, "H 1s": 11, "N 2p": 2, "Cl 3p": 1, "the rest": 3}, "shares_of_the_lowest_empty_state_percent": {"H 1s": 36, "C 2p": 11, "Ga 4s": 6, "N 2p": 4, "Ga 4p": 1, "Cl 3p": 1, "O 2p": 1, "the rest": 39}}, "ground_state": {"method": "r²SCAN+rVV10", "program": "our DFT code", "energy_above_hull_meV_per_atom": 130, "magnetic_order": "none"}, "notes_on_the_results": {"notes": ["The remaining notes are on the crystal's structure and ground state.", "Its volume ends 6% smaller than in the measured structure from which it began. The calculation leaves out thermal and zero-point expansion."]}, "run_times": {"this_property": ["Our DFT code, r²SCAN+rVV10 single point with density of states (80 atoms, 48 k-points, 320-point k-mesh for the density of states): 2.6 min on 16 vCPUs (AMD EPYC)."]}}